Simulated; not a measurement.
{"formula": "CuGa2Al6", "space_group": "Immm", "property": "plasma frequency and Fermi velocity", "method": {"name": "r²SCAN", "program": "The DFT code and BoltzTraP2 26.3.1", "known_error": "In our tests on 28 metals, its plasma frequencies missed the measured ones by 13% in the median and were mostly too high, most of all in the magnets Fe and FeSn, at 1.7 and 2.6 times the measured."}, "notes": ["BoltzTraP2 interpolated the bands from 1513 irreducible k-points. The sums over the Fermi surface are at 300 K, without spin–orbit coupling. The plasma frequency is Drude's, unscreened. All electrons are taken to have one mean free path λ, which isn't calculated. Correlations that make electrons heavier are left out."], "values": {"plasma_frequency_eV": 6.25, "rms_fermi_velocity_1e5_m_per_s": 9.97, "resistivity_times_mean_free_path_1e-16_ohm_m2": 13.0, "lowest_plasma_frequency_eV": 6.06, "highest_plasma_frequency_eV": 6.37, "resistivity_times_mean_free_path_along_best_axis_1e-16_ohm_m2": 12.6, "resistivity_times_mean_free_path_along_worst_axis_1e-16_ohm_m2": 14.0}, "structure": {"cell": {"a": 4.213, "b": 5.978, "c": 12.589}, "sites": [["Cu", "2a", 0, 0, 0], ["Ga", "4i", 0, 0, 0.3333], ["Al", "4h", 0, 0.2684, 0.5], ["Al", "8l", 0, 0.2411, 0.1587]], "relaxed_in": "r²SCAN", "starting_structure": "a calculated one from the Alexandria database"}, "ground_state": {"method": "r²SCAN", "program": "dft", "energy_above_hull_meV_per_atom": 43, "magnetic_order": "none"}, "notes_on_the_results": {"notes": ["The plasma frequency is 6.37 eV along a, 6.31 along b and 6.06 along c, with a root mean square of 6.25. On their own k-mesh, these sums have 0.26 states per eV and atom at the Fermi level.", "The resistivity times λ is 12.6 × 10⁻¹⁶ Ω m² along a, 12.6 along b and 14.0 along c, with a harmonic mean of 13.0.", "The remaining notes are on the crystal's structure and ground state.", "The crystal's relaxation began in space group C2/m with 9 atoms in the primitive cell, and ended within 0.03 Å of the higher symmetry of space group Immm."]}, "run_times": {"this_property": ["r²SCAN single point with band energies (9 atoms, 320 k-points, bands at 93 k-points): 17 s on 4 vCPUs (AMD EPYC).", "r²SCAN single point with band energies, 6 runs (9 atoms, 320 k-points): from 9 s (bands at 221 k-points) to 18 s (bands at 1,513 k-points) on 16 vCPUs (AMD EPYC), summing to 69 s.", "BoltzTraP2, band interpolation and Boltzmann transport, 4 runs (9 atoms, 7 bands): from 16 s (93 irreducible k-points) to 28 s (1,513 irreducible k-points) on 4 vCPUs (Intel Xeon), summing to 77 s.", "Together these used 25 vCPU-minutes."]}}